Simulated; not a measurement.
{"formula": "ZnGeP2", "space_group": "I-42d", "property": "point defect", "of": {"defect": "Ge on Zn's site"}, "method": {"name": "HSE06 supercell at one k-point, with the atoms held where r²SCAN left them after a search in PBEsol, and corrected for its size", "program": "VASP 6.6.1, with our DFT code for the band gap and the permittivities, and pydefect 0.10.1 for the correction", "known_error": "This sort of defect wasn't checked systematically, but donors' levels deeper than 0.1 eV were 0.3 eV from measured ones on average, and anion vacancies' 0.5 eV."}, "notes": ["Charges from +2 to −4 were calculated, in a supercell of 48 atoms whose images lie 10.1 Å apart. There, at one mean-value k-point, away from Γ, VASP relaxed 23 defect structures with PBEsol, and then, with r²SCAN, the best at each charge that the defect held. A relaxation stops, often at its first step in the second functional, once it is predicted to gain under 4 meV more in the first or 8 meV in the second, and that gain is counted. One that runs out of steps may have up to 50 meV left. The size correction (after Kumagai and Oba) uses a static permittivity of 12.1 to 12.4 by axis.", "Only the nearest neighbours are listed, so longer bonds may be left out.", "The remaining notes are on the crystal's structure and ground state.", "The gap in r²SCAN is typically 20 to 30% too narrow, by our tests."], "caution": "The crystal's structure or ground state is in some doubt; see the notes after the results.", "structure": {"cell": {"a": 5.447, "c": 10.73}, "sites": [["Zn", "4a", 0, 0, 0], ["Ge", "4b", 0, 0, 0.5], ["P", "8d", 0.2542, 0.25, 0.125]], "relaxed_in": "r²SCAN", "starting_structure": "a measured one from the Crystallography Open Database"}, "values": {"host_band_gap_eV": 1.89, "stable_charges": [2, 1, 0], "transition_levels": [{"charges": "+2/+1", "above_valence_band_eV": 1.19, "below_conduction_band_eV": 0.7}, {"charges": "+1/0", "above_valence_band_eV": 1.43, "below_conduction_band_eV": 0.46}]}, "ground_state": {"method": "r²SCAN", "program": "our DFT code", "energy_above_hull_meV_per_atom": 0, "magnetic_order": "none"}, "notes_on_the_results": {"notes": ["VASP then ran HSE06 on five of the defect's structures and on the perfect cell, with the atoms held. Those are the states that were stable in r²SCAN or might become so, and the hybrid hasn't tested any other charge. The valence-band top is the perfect cell's highest level, moved by r²SCAN's step from its k-point to the true top, and the gap of 1.9 eV is HSE06's by our DFT code.", "As the Fermi level rises through the gap, the defect's charge goes from +2 to +1, then 0. (+2/+1) lies 1.19 eV above the valence-band top and 0.70 eV below the conduction-band bottom. (+1/0) lies 1.43 eV above the valence-band top and 0.46 eV below the conduction-band bottom. No negative state was found to be stable in the gap (though the crossing (0/−1) lies only 0.18 eV inside the conduction band).", "Counting from the valence-band top, the study from r²SCAN's energies, in the same gap, has (+2/+1) at 1.09 eV; (+1/0) at 1.38 eV.", "At a charge of +2, it has 4 P at 2.36 Å, where Zn had 4 P at 2.36 Å. At a charge of +1, with one unpaired electron and 60% of the atoms' spin on one Ge and two P, it has 4 P at 2.42 Å, where Zn had 4 P at 2.36 Å. At a charge of 0, it has 4 P at 2.45 to 2.50 Å, where Zn had 4 P at 2.36 Å, and lies 0.3 Å off the site.", "The remaining notes are on the crystal's structure and ground state.", "Learned potentials relaxed some other structures of this formula and put them higher, and DFT didn't calculate them, so one may still be lower."]}, "run_times": {"this_property": ["Our DFT code, r²SCAN single point (8 atoms, 75 k-points): 3 s on 4 vCPUs (AMD EPYC).", "Our DFT code, HSE06 single point with band energies (8 atoms, 5×5×5 k-mesh, bands at 3 k-points): 34 s on 16 vCPUs (AMD EPYC).", "Our DFT code, r²SCAN single point with band energies (8 atoms, 147 k-points, bands at 4 k-points): 4 s on 4 vCPUs (AMD EPYC).", "Our DFT code, r²SCAN DFPT Γ-point phonons, permittivity and Born charges with their ground state (8 atoms, 5×5×5 k-mesh, 6×6×6 k-mesh for the field's response in a reduced basis): 2.2 min on 16 vCPUs (Intel Xeon).", "pydefect, finite-size charge corrections, 29 runs: 2 to 3 s each on 4 vCPUs, summing to 59 s.", "Its runs, timed or not, include those on the perfect crystal, and the semilocal search for the defect's structures."]}}